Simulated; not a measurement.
{"formula": "Ba3SmRu2O9", "space_group": "P6_3/mmc", "property": "magnetic ground state among collinear orders", "method": {"name": "r²SCAN", "program": "our DFT code", "known_error": "On insulators without a U in our tests, it told rightly whether a magnet has a net moment or is an antiferromagnet in 124 of 135, missed measured ordered moments by 0.4 μB on average, and gave an order to 9 of 22 that really have none. Its competing phases and elements may have used one too. Put on one zero, their energies agreed within 0.13 meV per atom in nine of ten, but about one magnetic run in fifty ended in another state."}, "notes": ["The moments are spins alone, and a site's is that within a sphere whose radius is about 0.4 of its atom's shortest bond. That holds only a third to three quarters of a 4d or 5d ion's spin.", "A label such as O1 counts that element's sites, in the structure's order.", "Sm is calculated as trivalent, with its 4f electrons held in the core, so their moment and levels are left out. Its PAW file is pslibrary's, regenerated with an added f projector that was set by agreement with VASP.", "Sm's empty 4f level may really lie below the conduction band, and narrow the gap."], "caution": "Some of these results are doubtful; see the notes after them.", "values": {"magnetic_order_without_4f_moments": "antiferromagnetic", "kind_of_order_is_decided_in_this_method": true, "net_moment_without_4f_moments_μB_per_formula_unit": 0.0, "site_moments_without_4f_moments_μB": {"Ru": [1.35, -1.35], "O1": [0.09, -0.09], "O2": [0.11, -0.11]}, "list_of_orders": [{"order": "the ground state's order (spins opposed in none of the Ru–Ru pairs at 2.56 Å and 2/3 at 5.90 Å)", "energy_meV_per_magnetic_atom": -17.1}, {"order": "spins opposed in none of the Ru–Ru pairs at 2.56 Å and all at 5.90 Å", "energy_meV_per_magnetic_atom": -17.0}, {"order": "spins opposed in none of the Ru–Ru pairs at 2.56 Å and 1/3 at 5.90 Å", "energy_meV_per_magnetic_atom": -11.5}, {"order": "parallel spins", "energy_meV_per_magnetic_atom": 0}, {"order": "spins opposed in all of the Ru–Ru pairs at 2.56 Å and none at 5.90 Å", "energy_meV_per_magnetic_atom": 77}]}, "structure": {"cell": {"a": 5.942, "c": 14.7}, "sites": [["Ba", "2b", 0, 0, 0.25], ["Ba", "4f", "1/3", "2/3", 0.1032], ["Sm", "2a", 0, 0, 0], ["Ru", "4f", "1/3", "2/3", 0.6632], ["O", "6h", 0.5108, 0.0216, 0.25], ["O", "12k", 0.1771, 0.3542, 0.5917]], "relaxed_in": "r²SCAN", "starting_structure": "a measured one from the Crystallography Open Database"}, "ground_state": {"method": "r²SCAN", "program": "our DFT code", "energy_above_hull_meV_per_atom": 0}, "notes_on_the_results": {"notes": ["By their coarse meshes of k-points, the list's energies can be several meV off.", "Spins are parallel out to 2.55 Å, and opposed in 2/3 of the Ru–Ru pairs at 5.90 Å and in 2/3 at 5.94 Å. The spins form alternating (110) layers, 3.0 Å apart.", "This is the lowest state found from ten collinear starts. The list's distances and energies, per Ru, are from rougher runs with fewer k-points, on the structure relaxed from parallel spins. With the two compared states relaxed and with the full k-points, this state lies 17.3 meV per Ru below parallel spins. The list leaves out further states, from +49 up. In the list, the state at +77 is a metal.", "Without a U, the gap in r²SCAN of a compound with moments on an open d shell can be several times too narrow.", "The ground state leaves out spin–orbit coupling, which is strong on Ru, and can change or remove the moments, and with them the order and any gap."]}}